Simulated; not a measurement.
{"formula": "Ti3Al", "space_group": "P6_3/mmc", "property": "dilute substitutional solute", "of": {"solute": "Rh"}, "method": {"name": "r²SCAN supercell, relaxed in a fixed cell and corrected for its strain", "program": "our DFT code", "known_error": "In pure non-magnetic metals, plain r²SCAN missed 22 measured heats of solution by 0.13 eV on average and up to 0.5, 32 changes of volume by 0.6 Å³ and up to 3.8, with transition metals' the worst, and 18 bindings with a vacancy by 0.07 eV and up to 0.2, and all three heats at saturation were 0.3 to 0.7 eV too high; no compound was checked."}, "notes": ["Those differ slightly, which adds to the error of any difference between the runs, and can by itself fail a check.", "One atom of Rh took the place of one of Ti or Al in a supercell of 48 atoms that repeats every 9.3 Å, and the atoms were relaxed in the fixed cell. Each of two unlike sites was calculated."], "caution": "The crystal's structure or ground state is in some doubt; see the notes after the results.", "structure": {"cell": {"a": 5.747, "c": 4.631}, "sites": [["Ti", "6h", 0.8298, 0.6596, 0.25], ["Al", "2c", "1/3", "2/3", 0.25]], "relaxed_in": "r²SCAN", "starting_structure": "a calculated one from the Materials Project"}, "values": {"heat_of_solution_from_its_element_eV": null, "heat_of_solution_at_saturation_eV": null, "change_of_volume_Å3_per_solute_atom": null, "strongest_binding_with_a_neighbouring_vacancy_that_is_not_rare_at_that_chemical_potential_eV": null}, "ground_state": {"method": "r²SCAN", "program": "our DFT code", "energy_above_hull_meV_per_atom": 0, "magnetic_order": "none"}, "notes_on_the_results": {"notes": ["With the Rh on Al, a check fails. It changes the moments of atoms over 5.5 Å away by up to 0.5 μB, so the supercell has left the crystal's magnetic state. With a lone vacancy of Ti, a check fails. It changes the moments of atoms over 5.4 Å away by up to 0.4 μB, so the supercell has left the crystal's magnetic state. So the numbers below are only as calculated, and none counts as a value.", "Its heat of solution on Ti is −0.93 eV, counted from fcc Rh (space group Fm-3m), so dissolving it gives off heat. That is for the growth of the host that favours the solute most, with a chemical potential, counted from the element at 0 K, of −0.16 eV for Ti, in equilibrium with solid Ti₂Al (structure by analogy). The heat would be −0.66 eV on Al, in the growth that favours each. So those differences needn't be site preferences. The Rh prefers the site of Ti to that of Al by 0.76 eV where the host is grown poorest in Ti, and the site of Ti to that of Al by 0.10 eV where it is poorest in Al. At saturation the heat on Ti is 0.98 eV, with chemical potentials, counted from the elements at 0 K, of −1.83 eV for Rh and −0.09 eV for Ti, in equilibrium with solid Ti₂Rh from the Materials Project and solid Ti₁₃Rh₈Al₉ (structure by analogy). That heat depends on how stable solid Ti₁₃Rh₈Al₉ really is, for which only a predicted structure was used. The higher the heat at saturation, the less dissolves.", "With the Rh on Ti, relaxing moves the nearest atoms: 8 Ti by 0.04 Å inwards on average; 4 Al by 0.02 Å inwards on average. The Rh ends 0.08 Å off the site, and as nearest neighbours has 8 Ti at 2.74 to 2.97 Å and 4 Al at 2.77 to 2.83 Å. By the cell's stress and the host's bulk modulus, each atom of Rh would shrink the crystal by 2.7 Å³, or 16% of a mean atom's volume. The Rh itself has next to no moment. The cell has next to no net moment. The host's largest moments, up to 0.53 μB, are on 2 Ti at 2.8 Å, 4 Ti at 2.9 Å, 2 Ti at 4.1 Å and 4 Ti at 4.9 Å from the solute's site. The heat is that of this magnetic state, though a real metal may screen such moments, and the functional may overstate them.", "Its binding energy with a vacancy of Ti at 2.81 Å is 0.31 eV, so they attract. There the Rh, which is on Ti, moves 0.14 Å towards the empty site. With other neighbours it is 0.50 eV for Al at 2.83 Å, 0.48 eV for Al at 2.87 Å, 0.25 eV for Ti at 2.93 Å and 0.13 eV for Ti at 2.87 Å. Each is counted from the solute and the vacancy in cells of their own, with every cell corrected for its strain. A lone vacancy takes 2.17 eV on Ti and 3.23 eV on Al, in the growth for which the heat of solution is given. A kind that takes over 0.3 eV more than the cheapest is rare, and its binding doesn't count. The binding of 0.31 eV is counted from cells with net moments of 2.9 μB for the pair, 3.3 for the lone vacancy and 0.1 for the lone Rh, which the real crystal may lack.", "With a vacancy of Al at 2.87 Å, a check fails. It changes the moments of atoms over 5.4 Å away by up to 0.5 μB, so the supercell has left the crystal's magnetic state. That bears only on the figures for a pair that doesn't count.", "No site between the atoms was calculated. Each cell was relaxed again after the Rh, or a lone vacancy's neighbour, had been pushed 0.3 Å off its place, so that no symmetry could hold it. That gained no more than 0.02 eV. A lower form may still have been missed. Zero-point motion and the entropy of vibrations are left out.", "The remaining notes are on the crystal's structure and ground state.", "Only estimates put some other structures of this formula higher, so one may still be lower. They rest partly on a stored DFT result in VASP's r²SCAN, shifted by a fit to the scale of our DFT code's r²SCAN, and partly on a structure that a learned potential relaxed, and DFT didn't."]}, "run_times": {"this_property": ["Choice of a supercell: 2 s on 16 vCPUs (Intel Xeon).", "Our DFT code, r²SCAN single point, 3 runs (8 atoms, 1,512 k-points): 21 to 22 s each on 4 vCPUs (AMD EPYC), summing to 64 s.", "Our DFT code, r²SCAN single point, 16 runs (spin-polarised): from 95 s (48 atoms, 3×3×3 k-mesh) to 14 min (47 atoms, 252 k-points) on 16 vCPUs (AMD EPYC), summing to 1.8 h.", "Our DFT code, r²SCAN single point (47 atoms, 252 k-points, spin-polarised): 9.6 min on 32 vCPUs (AMD EPYC).", "Our DFT code, r²SCAN relaxation in a fixed cell, 36 runs (3×3×3 k-mesh): from 31 s (47 atoms, 4 steps) to 13 min (48 atoms, spin-polarised, 7 steps) on 16 vCPUs (AMD EPYC), summing to 1.7 h.", "Our DFT code, r²SCAN single point (47 atoms, 3×3×3 k-mesh, spin-polarised): 26 min on 32 vCPUs (AMD EPYC).", "Our DFT code, r²SCAN single point, 5 runs (47 atoms, 3×3×3 k-mesh, spin-polarised): 5.6 to 49 min each on 16 vCPUs (AMD EPYC), summing to 2.6 h.", "Together these used 117 vCPU-hours.", "Its runs, timed or not, include those on the perfect crystal, but not any shared ones behind its elements' energies and its competing phases."]}}